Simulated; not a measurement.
{"material": "amorphous La₀.₉B₀.₁O₁.₅ on GaN", "family": "amorphous insulators on GaN and silicon carbide", "design": {"channel": "GaN", "host": "La", "guest": "B", "share": 0.1, "nitrogen": 0}, "what": "one periodic stack of amorphous La₀.₉B₀.₁O₁.₅ and GaN(0001), with two interfaces", "formula": "Ga120La36B4H18N120O69", "method": "Quenched from the melt with the learned potential PET-MAD, and partly relaxed in r²SCAN with the channel's inner planes held. The barriers use this stack's line-up, HSE06 edges for the channel, and dielectric-dependent PBE0 edges for the vibrating glass. The channel is two mirrored halves, whose backs are capped with hydrogen and face each other across a gap.", "check_against_measurements": {"summary": "Barriers for holes were compared with 18 photoemission values from three groups, mostly of simple oxides on GaN. A change of insulator within one group's values was 0.63 eV off, against 1.03 eV for predicting no change, but among the metal oxides alone it was hardly better than predicting no change. Barriers for electrons failed the same check (1.6 eV off, no better than no change), and oxynitrides, the interface's own dipole and the other properties are unchecked.", "properties": {"barrier for holes": {"bar": "missed, with an error in a change of 0.63 eV, where 0.5 was allowed and predicting no change gives 1.03", "least_change_taken_as_resolved": "0.65 eV"}}, "failed": {"barrier for electrons": "an error in a change of 1.63 eV, against a bar of 0.50 and 1.60 for predicting no change"}}, "known_limit": "Against 12 measured cases on GaN and SiC, ten of this method's conduction edges were within about 0.8 eV, as often high as low. MgO's was about 3 eV too low, and that of an oxide of Al and Ti 1.5 eV too high. So a change in the barrier for electrons between insulators was no better than predicting none.", "caveats": ["By our own rule, a cell is partly crystallised if its cations' strongest Bragg peak is over half a perfect crystal's. Glassy ones have 0.15 to 0.4 of it, and some lie between.", "The hybrid's gaps of these glasses can miss those of real films by about 2 eV either way. Silica's is 9.9 eV against a measured 8.9 (Afanas'ev and Stesmans, 2000), and MgO's barriers on GaN are 2.3 eV for holes and 0.1 for electrons, against a measured 1.2 and 2.8 (Supardan and colleagues, 2019)."], "against_photoemission": "This very pair wasn't compared. In the check's La₂O₃ on GaN, the barrier for holes is 0.97 eV below one group's measured value. This design may miss by another amount.", "quench_ps": 13.8, "partly_crystallised": false, "strongest_bragg_peak_of_the_cations": 0.373, "barriers_ev": {"electrons": 2.054, "holes": -0.065}, "r2scan_gap_at_one_k_point_ev": 1.82, "largest_force_left_ev_angstrom": 0.426, "structure_from_learned_potential": {"lattice_angstrom": [[9.567, 5.524, 0.0], [-9.567, 5.524, 0.0], [0.0, 0.0, 48.082]], "sites_fractional": [["Ga", 0.0046, 0.4983, 0.5836], ["Ga", 0.1649, 0.8286, 0.574], ["Ga", 0.9994, 0.9972, 0.5863], ["Ga", 0.1666, 0.3294, 0.5842], ["Ga", 0.3387, 0.678, 0.586], ["Ga", 0.3266, 0.1562, 0.5859], ["Ga", 0.498, 0.5025, 0.5855], ["Ga", 0.6712, 0.8339, 0.5838], ["Ga", 0.5002, 0.998, 0.5719], ["Ga", 0.6551, 0.3227, 0.5846], ["Ga", 0.8352, 0.6602, 0.5841], ["Ga", 0.8383, 0.1667, 0.586], ["N", 0.1691, 0.6646, 0.569], ["N", 0.3321, 0.9974, 0.5683], ["N", 0.1652, 0.1608, 0.5709], ["N", 0.3324, 0.5053, 0.5719], ["N", 0.5041, 0.8323, 0.5688], ["N", 0.4918, 0.3291, 0.5717], ["N", 0.6692, 0.665, 0.5711], ["N", 0.8368, 0.0006, 0.5709], ["N", 0.6693, 0.1651, 0.5698], ["N", 0.8298, 0.4901, 0.5713], ["N", 0.9985, 0.831, 0.57], ["N", 0.0002, 0.3304, 0.5705], ["Ga", 0.1671, 0.6634, 0.5282], ["Ga", 0.3324, 0.0022, 0.5268], ["Ga", 0.166, 0.1658, 0.5303], ["Ga", 0.3331, 0.5001, 0.5306], ["Ga", 0.5004, 0.8292, 0.528], ["Ga", 0.4987, 0.3333, 0.5305], ["Ga", 0.6665, 0.6657, 0.5301], ["Ga", 0.8342, 0.0007, 0.5302], ["Ga", 0.6716, 0.1707, 0.5285], ["Ga", 0.833, 0.4988, 0.5302], ["Ga", 0.9966, 0.8336, 0.5287], ["Ga", 0.0003, 0.3323, 0.5299], ["N", 0.0, 0.5, 0.5162], ["N", 0.1667, 0.8333, 0.5162], ["N", 0.0, 0.0, 0.5162], ["N", 0.1667, 0.3333, 0.5162], ["N", 0.3333, 0.6667, 0.5162], ["N", 0.3333, 0.1667, 0.5162], ["N", 0.5, 0.5, 0.5162], ["N", 0.6667, 0.8333, 0.5162], ["N", 0.5, 0.0, 0.5162], ["N", 0.6667, 0.3333, 0.5162], ["N", 0.8333, 0.6667, 0.5162], ["N", 0.8333, 0.1667, 0.5162], ["Ga", 0.0, 0.5, 0.4755], ["Ga", 0.1667, 0.8333, 0.4755], ["Ga", 0.0, 0.0, 0.4755], ["Ga", 0.1667, 0.3333, 0.4755], ["Ga", 0.3333, 0.6667, 0.4755], ["Ga", 0.3333, 0.1667, 0.4755], ["Ga", 0.5, 0.5, 0.4755], ["Ga", 0.6667, 0.8333, 0.4755], ["Ga", 0.5, 0.0, 0.4755], ["Ga", 0.6667, 0.3333, 0.4755], ["Ga", 0.8333, 0.6667, 0.4755], ["Ga", 0.8333, 0.1667, 0.4755], ["N", 0.1667, 0.6667, 0.4622], ["N", 0.3333, 1.0, 0.4622], ["N", 0.1667, 0.1667, 0.4622], ["N", 0.3333, 0.5, 0.4622], ["N", 0.5, 0.8333, 0.4622], ["N", 0.5, 0.3333, 0.4622], ["N", 0.6667, 0.6667, 0.4622], ["N", 0.8333, 1.0, 0.4622], ["N", 0.6667, 0.1667, 0.4622], ["N", 0.8333, 0.5, 0.4622], ["N", 0.0, 0.8333, 0.4622], ["N", 1.0, 0.3333, 0.4622], ["Ga", 0.1667, 0.6667, 0.4215], ["Ga", 0.3333, 1.0, 0.4215], ["Ga", 0.1667, 0.1667, 0.4215], ["Ga", 0.3333, 0.5, 0.4215], ["Ga", 0.5, 0.8333, 0.4215], ["Ga", 0.5, 0.3333, 0.4215], ["Ga", 0.6667, 0.6667, 0.4215], ["Ga", 0.8333, 1.0, 0.4215], ["Ga", 0.6667, 0.1667, 0.4215], ["Ga", 0.8333, 0.5, 0.4215], ["Ga", 0.0, 0.8333, 0.4215], ["Ga", 1.0, 0.3333, 0.4215], ["N", 0.0, 0.5, 0.4082], ["N", 0.1667, 0.8333, 0.4082], ["N", 0.0, 0.0, 0.4082], ["N", 0.1667, 0.3333, 0.4082], ["N", 0.3333, 0.6667, 0.4082], ["N", 0.3333, 0.1667, 0.4082], ["N", 0.5, 0.5, 0.4082], ["N", 0.6667, 0.8333, 0.4082], ["N", 0.5, 0.0, 0.4082], ["N", 0.6667, 0.3333, 0.4082], ["N", 0.8333, 0.6667, 0.4082], ["N", 0.8333, 0.1667, 0.4082], ["Ga", 0.0, 0.5, 0.3675], ["Ga", 0.1667, 0.8333, 0.3675], ["Ga", 0.0, 0.0, 0.3675], ["Ga", 0.1667, 0.3333, 0.3675], ["Ga", 0.3333, 0.6667, 0.3675], ["Ga", 0.3333, 0.1667, 0.3675], ["Ga", 0.5, 0.5, 0.3675], ["Ga", 0.6667, 0.8333, 0.3675], ["Ga", 0.5, 0.0, 0.3675], ["Ga", 0.6667, 0.3333, 0.3675], ["Ga", 0.8333, 0.6667, 0.3675], ["Ga", 0.8333, 0.1667, 0.3675], ["N", 0.1667, 0.6667, 0.3542], ["N", 0.3333, 1.0, 0.3542], ["N", 0.1667, 0.1667, 0.3542], ["N", 0.3333, 0.5, 0.3542], ["N", 0.5, 0.8333, 0.3542], ["N", 0.5, 0.3333, 0.3542], ["N", 0.6667, 0.6667, 0.3542], ["N", 0.8333, 1.0, 0.3542], ["N", 0.6667, 0.1667, 0.3542], ["N", 0.8333, 0.5, 0.3542], ["N", 0.0, 0.8333, 0.3542], ["N", 1.0, 0.3333, 0.3542], ["H", 0.3333, 1.0, 0.3329], ["H", 0.1667, 0.1667, 0.3329], ["H", 0.3333, 0.5, 0.3329], ["H", 0.5, 0.8333, 0.3329], ["H", 0.6667, 0.6667, 0.3329], ["H", 0.6667, 0.1667, 0.3329], ["H", 0.8333, 0.5, 0.3329], ["H", 0.0, 0.8333, 0.3329], ["H", 1.0, 0.3333, 0.3329], ["Ga", 0.0008, 0.5001, 0.0027], ["Ga", 0.1653, 0.8351, 0.0008], ["Ga", 0.0055, 0.0003, 0.002], ["Ga", 0.1647, 0.3324, 1.0], ["Ga", 0.3379, 0.6667, 0.0069], ["Ga", 0.3417, 0.1643, 0.0], ["Ga", 0.5026, 0.4977, 0.9974], ["Ga", 0.6736, 0.8327, 0.9965], ["Ga", 0.491, 0.9909, 0.9957], ["Ga", 0.6642, 0.3292, 0.0079], ["Ga", 0.8314, 0.6623, 0.0001], ["Ga", 0.8326, 0.1644, 0.9972], ["N", 0.1698, 0.6686, 0.0133], ["N", 0.3335, 0.9948, 0.0138], ["N", 0.1735, 0.1692, 0.0132], ["N", 0.3353, 0.4978, 0.013], ["N", 0.5065, 0.834, 0.0121], ["N", 0.5012, 0.3353, 0.0147], ["N", 0.6662, 0.6641, 0.0123], ["N", 0.8368, 0.0017, 0.0123], ["N", 0.6617, 0.1588, 0.0116], ["N", 0.8325, 0.497, 0.0149], ["N", 0.9962, 0.8277, 0.014], ["N", 0.9971, 0.3312, 0.0133], ["Ga", 0.1665, 0.6677, 0.055], ["Ga", 0.3342, 0.9998, 0.0539], ["Ga", 0.168, 0.1671, 0.0539], ["Ga", 0.3339, 0.4979, 0.0544], ["Ga", 0.5036, 0.836, 0.0538], ["Ga", 0.4983, 0.3339, 0.0551], ["Ga", 0.6662, 0.6666, 0.0531], ["Ga", 0.8335, 0.0001, 0.0533], ["Ga", 0.6661, 0.1631, 0.0539], ["Ga", 0.834, 0.5013, 0.0556], ["Ga", 0.9992, 0.8326, 0.0545], ["Ga", 0.9992, 0.3318, 0.054], ["N", 0.0, 0.5, 0.0673], ["N", 0.1667, 0.8333, 0.0673], ["N", 0.0, 0.0, 0.0673], ["N", 0.1667, 0.3333, 0.0673], ["N", 0.3333, 0.6667, 0.0673], ["N", 0.3333, 0.1667, 0.0673], ["N", 0.5, 0.5, 0.0673], ["N", 0.6667, 0.8333, 0.0673], ["N", 0.5, 0.0, 0.0673], ["N", 0.6667, 0.3333, 0.0673], ["N", 0.8333, 0.6667, 0.0673], ["N", 0.8333, 0.1667, 0.0673], ["Ga", 0.0, 0.5, 0.108], ["Ga", 0.1667, 0.8333, 0.108], ["Ga", 0.0, 0.0, 0.108], ["Ga", 0.1667, 0.3333, 0.108], ["Ga", 0.3333, 0.6667, 0.108], ["Ga", 0.3333, 0.1667, 0.108], ["Ga", 0.5, 0.5, 0.108], ["Ga", 0.6667, 0.8333, 0.108], ["Ga", 0.5, 0.0, 0.108], ["Ga", 0.6667, 0.3333, 0.108], ["Ga", 0.8333, 0.6667, 0.108], ["Ga", 0.8333, 0.1667, 0.108], ["N", 0.1667, 0.6667, 0.1213], ["N", 0.3333, 1.0, 0.1213], ["N", 0.1667, 0.1667, 0.1213], ["N", 0.3333, 0.5, 0.1213], ["N", 0.5, 0.8333, 0.1213], ["N", 0.5, 0.3333, 0.1213], ["N", 0.6667, 0.6667, 0.1213], ["N", 0.8333, 1.0, 0.1213], ["N", 0.6667, 0.1667, 0.1213], ["N", 0.8333, 0.5, 0.1213], ["N", 0.0, 0.8333, 0.1213], ["N", 1.0, 0.3333, 0.1213], ["Ga", 0.1667, 0.6667, 0.162], ["Ga", 0.3333, 1.0, 0.162], ["Ga", 0.1667, 0.1667, 0.162], ["Ga", 0.3333, 0.5, 0.162], ["Ga", 0.5, 0.8333, 0.162], ["Ga", 0.5, 0.3333, 0.162], ["Ga", 0.6667, 0.6667, 0.162], ["Ga", 0.8333, 1.0, 0.162], ["Ga", 0.6667, 0.1667, 0.162], ["Ga", 0.8333, 0.5, 0.162], ["Ga", 0.0, 0.8333, 0.162], ["Ga", 1.0, 0.3333, 0.162], ["N", 0.0, 0.5, 0.1754], ["N", 0.1667, 0.8333, 0.1754], ["N", 0.0, 0.0, 0.1754], ["N", 0.1667, 0.3333, 0.1754], ["N", 0.3333, 0.6667, 0.1754], ["N", 0.3333, 0.1667, 0.1754], ["N", 0.5, 0.5, 0.1754], ["N", 0.6667, 0.8333, 0.1754], ["N", 0.5, 0.0, 0.1754], ["N", 0.6667, 0.3333, 0.1754], ["N", 0.8333, 0.6667, 0.1754], ["N", 0.8333, 0.1667, 0.1754], ["Ga", 0.0, 0.5, 0.2161], ["Ga", 0.1667, 0.8333, 0.2161], ["Ga", 0.0, 0.0, 0.2161], ["Ga", 0.1667, 0.3333, 0.2161], ["Ga", 0.3333, 0.6667, 0.2161], ["Ga", 0.3333, 0.1667, 0.2161], ["Ga", 0.5, 0.5, 0.2161], ["Ga", 0.6667, 0.8333, 0.2161], ["Ga", 0.5, 0.0, 0.2161], ["Ga", 0.6667, 0.3333, 0.2161], ["Ga", 0.8333, 0.6667, 0.2161], ["Ga", 0.8333, 0.1667, 0.2161], ["N", 0.1667, 0.6667, 0.2294], ["N", 0.3333, 1.0, 0.2294], ["N", 0.1667, 0.1667, 0.2294], ["N", 0.3333, 0.5, 0.2294], ["N", 0.5, 0.8333, 0.2294], ["N", 0.5, 0.3333, 0.2294], ["N", 0.6667, 0.6667, 0.2294], ["N", 0.8333, 1.0, 0.2294], ["N", 0.6667, 0.1667, 0.2294], ["N", 0.8333, 0.5, 0.2294], ["N", 0.0, 0.8333, 0.2294], ["N", 1.0, 0.3333, 0.2294], ["H", 0.3333, 1.0, 0.2506], ["H", 0.1667, 0.1667, 0.2506], ["H", 0.3333, 0.5, 0.2506], ["H", 0.5, 0.8333, 0.2506], ["H", 0.6667, 0.6667, 0.2506], ["H", 0.6667, 0.1667, 0.2506], ["H", 0.8333, 0.5, 0.2506], ["H", 0.0, 0.8333, 0.2506], ["H", 1.0, 0.3333, 0.2506], ["La", 0.9258, 0.9037, 0.7132], ["O", 0.5249, 0.6319, 0.8464], ["O", 0.164, 0.3146, 0.622], ["La", 0.7247, 0.7121, 0.6496], ["O", 0.8271, 0.1712, 0.9592], ["O", 0.3095, 0.1003, 0.6226], ["O", 0.3201, 0.9791, 0.8006], ["O", 0.154, 0.3415, 0.9623], ["O", 0.8203, 0.1597, 0.6243], ["O", 0.4166, 0.1702, 0.8558], ["La", 0.906, 0.698, 0.7783], ["La", 0.7433, 0.9828, 0.7929], ["O", 0.7343, 0.7617, 0.7973], ["O", 0.6433, 0.4624, 0.6716], ["La", 0.5967, 0.8478, 0.8822], ["O", 0.1826, 0.8315, 0.8716], ["B", 0.4334, 0.6629, 0.833], ["La", 0.0091, 0.1419, 0.6562], ["O", 0.6234, 0.2791, 0.6221], ["O", 0.942, 0.7208, 0.68], ["O", 0.4992, 0.5134, 0.6239], ["O", 0.9827, 0.1642, 0.7082], ["La", 0.1797, 0.0655, 0.7973], ["O", 0.3822, 0.3347, 0.7986], ["La", 0.8259, 0.4387, 0.6445], ["La", 0.4218, 0.3144, 0.6489], ["O", 0.0435, 0.5966, 0.8006], ["O", 0.3887, 0.1711, 0.9639], ["O", 0.0898, 0.4272, 0.8492], ["La", 0.6133, 0.1361, 0.9287], ["O", 0.2586, 0.8499, 0.6858], ["O", 0.7127, 0.7415, 0.9012], ["La", 0.5286, 0.5781, 0.7715], ["O", 0.828, 0.6151, 0.9623], ["O", 0.3772, 0.6109, 0.8072], ["La", 0.2185, 0.3843, 0.7206], ["O", 0.8505, 0.4166, 0.731], ["O", 0.7688, 0.085, 0.9023], ["La", 0.0499, 0.6266, 0.8469], ["O", 0.4371, 0.4258, 0.7339], ["B", 0.4582, 0.2005, 0.8839], ["O", 0.7628, 0.6915, 0.7386], ["La", 0.799, 0.767, 0.8453], ["O", 0.7068, 0.8352, 0.9598], ["La", 0.4659, 0.9891, 0.8372], ["La", 0.8623, 0.9601, 0.9277], ["La", 0.2592, 0.8253, 0.9179], ["O", 0.1233, 0.4244, 0.7642], ["O", 0.6984, 0.9692, 0.8422], ["La", 0.154, 0.0255, 0.8716], ["O", 0.493, 0.4737, 0.9601], ["O", 0.6567, 0.8432, 0.6215], ["B", 0.8722, 0.5235, 0.954], ["O", 0.1466, 0.8484, 0.9626], ["O", 0.421, 0.431, 0.9032], ["La", 0.5284, 0.1176, 0.7686], ["O", 0.1301, 0.0263, 0.6803], ["O", 0.9297, 0.2051, 0.8065], ["O", 0.1148, 0.0138, 0.7507], ["O", 0.3506, 0.7369, 0.6224], ["O", 0.5169, 0.2022, 0.7235], ["La", 0.6489, 0.4482, 0.7204], ["La", 0.2785, 0.735, 0.7753], ["La", 0.4369, 0.8058, 0.7072], ["O", 0.8059, 0.9086, 0.6768], ["La", 0.2741, 0.4836, 0.8809], ["O", 0.3811, 0.7325, 0.8487], ["O", 0.9477, 0.3868, 0.6769], ["O", 0.1021, 0.2681, 0.9012], ["O", 0.4707, 0.9573, 0.9584], ["O", 0.3551, 0.129, 0.9036], ["La", 0.59, 0.9995, 0.6366], ["O", 0.6037, 0.0158, 0.681], ["B", 0.0939, 0.9238, 0.95], ["O", 0.9226, 0.967, 0.8747], ["La", 0.9243, 0.1687, 0.859], ["O", 0.8123, 0.5665, 0.8463], ["O", 0.0447, 0.0012, 0.9639], ["La", 0.1208, 0.8738, 0.6478], ["O", 0.1873, 0.5867, 0.9096], ["La", 0.5928, 0.3785, 0.8268], ["O", 0.2445, 0.5852, 0.696], ["O", 0.7409, 0.1348, 0.7564], ["La", 0.641, 0.5297, 0.9216], ["La", 0.7967, 0.1995, 0.7084], ["O", 0.4201, 0.6782, 0.7471], ["O", 0.3871, 0.9163, 0.7409], ["La", 0.1818, 0.3678, 0.808], ["La", 0.2818, 0.0249, 0.7165], ["O", 0.4732, 0.9454, 0.8971], ["O", 0.0859, 0.9251, 0.9218], ["O", 0.1348, 0.1754, 0.838], ["O", 0.7993, 0.4252, 0.9343], ["La", 0.8937, 0.369, 0.7778], ["O", 0.7122, 0.4663, 0.782], ["O", 0.5934, 0.2885, 0.8911], ["O", 0.0371, 0.5189, 0.6211], ["O", 0.5177, 0.9176, 0.7937], ["La", 0.2926, 0.2663, 0.9371], ["La", 0.0028, 0.3603, 0.9323], ["O", 0.0139, 0.8576, 0.821], ["O", 0.992, 0.5299, 0.9648], ["O", 0.8606, 0.6578, 0.6218], ["O", 0.9924, 0.97, 0.6241], ["La", 0.0424, 0.611, 0.7063], ["La", 0.2202, 0.519, 0.6473], ["O", 0.6298, 0.2033, 0.8138], ["O", 0.2552, 0.346, 0.674], ["O", 0.0883, 0.7255, 0.7469]]}, "structure_after_r2scan": {"lattice_angstrom": [[9.567, 5.524, 0.0], [-9.567, 5.524, 0.0], [0.0, 0.0, 48.082]], "sites_fractional": [["Ga", 0.0031, 0.5008, 0.5836], ["Ga", 0.1664, 0.8297, 0.5753], ["Ga", 0.0, 0.0, 0.5863], ["Ga", 0.1687, 0.3342, 0.5842], ["Ga", 0.337, 0.6787, 0.5854], ["Ga", 0.3286, 0.1608, 0.5863], ["Ga", 0.4991, 0.506, 0.5854], ["Ga", 0.6696, 0.8388, 0.5841], ["Ga", 0.4995, 0.9978, 0.5733], ["Ga", 0.6597, 0.3279, 0.5858], ["Ga", 0.8348, 0.6639, 0.5841], ["Ga", 0.8413, 0.1695, 0.5857], ["N", 0.1678, 0.6655, 0.5684], ["N", 0.3327, 0.0, 0.5686], ["N", 0.1667, 0.1645, 0.5709], ["N", 0.3339, 0.5076, 0.5712], ["N", 0.5026, 0.833, 0.5682], ["N", 0.4949, 0.3324, 0.572], ["N", 0.6694, 0.6698, 0.571], ["N", 0.8376, 0.0029, 0.5706], ["N", 0.6691, 0.1663, 0.5704], ["N", 0.83, 0.494, 0.571], ["N", 0.0007, 0.834, 0.5701], ["N", 0.0015, 0.3339, 0.5702], ["Ga", 0.1669, 0.664, 0.5284], ["Ga", 0.3325, 0.0022, 0.5276], ["Ga", 0.1662, 0.1664, 0.5306], ["Ga", 0.3334, 0.5006, 0.5307], ["Ga", 0.5003, 0.8299, 0.5282], ["Ga", 0.4992, 0.3338, 0.531], ["Ga", 0.6664, 0.6665, 0.5305], ["Ga", 0.8344, 0.0009, 0.5304], ["Ga", 0.6713, 0.1706, 0.5292], ["Ga", 0.8328, 0.4991, 0.5305], ["Ga", 0.9973, 0.8339, 0.5292], ["Ga", 0.0005, 0.3331, 0.5301], ["N", 0.0, 0.5, 0.5162], ["N", 0.1667, 0.8333, 0.5162], ["N", 0.0, 0.0, 0.5162], ["N", 0.1667, 0.3333, 0.5162], ["N", 0.3333, 0.6667, 0.5162], ["N", 0.3333, 0.1667, 0.5162], ["N", 0.5, 0.5, 0.5162], ["N", 0.6667, 0.8333, 0.5162], ["N", 0.5, 0.0, 0.5162], ["N", 0.6667, 0.3333, 0.5162], ["N", 0.8333, 0.6667, 0.5162], ["N", 0.8333, 0.1667, 0.5162], ["Ga", 0.0, 0.5, 0.4755], ["Ga", 0.1667, 0.8333, 0.4755], ["Ga", 0.0, 0.0, 0.4755], ["Ga", 0.1667, 0.3333, 0.4755], ["Ga", 0.3333, 0.6667, 0.4755], ["Ga", 0.3333, 0.1667, 0.4755], ["Ga", 0.5, 0.5, 0.4755], ["Ga", 0.6667, 0.8333, 0.4755], ["Ga", 0.5, 0.0, 0.4755], ["Ga", 0.6667, 0.3333, 0.4755], ["Ga", 0.8333, 0.6667, 0.4755], ["Ga", 0.8333, 0.1667, 0.4755], ["N", 0.1667, 0.6667, 0.4622], ["N", 0.3333, 1.0, 0.4622], ["N", 0.1667, 0.1667, 0.4622], ["N", 0.3333, 0.5, 0.4622], ["N", 0.5, 0.8333, 0.4622], ["N", 0.5, 0.3333, 0.4622], ["N", 0.6667, 0.6667, 0.4622], ["N", 0.8333, 1.0, 0.4622], ["N", 0.6667, 0.1667, 0.4622], ["N", 0.8333, 0.5, 0.4622], ["N", 0.0, 0.8333, 0.4622], ["N", 1.0, 0.3333, 0.4622], ["Ga", 0.1667, 0.6667, 0.4215], ["Ga", 0.3333, 1.0, 0.4215], ["Ga", 0.1667, 0.1667, 0.4215], ["Ga", 0.3333, 0.5, 0.4215], ["Ga", 0.5, 0.8333, 0.4215], ["Ga", 0.5, 0.3333, 0.4215], ["Ga", 0.6667, 0.6667, 0.4215], ["Ga", 0.8333, 1.0, 0.4215], ["Ga", 0.6667, 0.1667, 0.4215], ["Ga", 0.8333, 0.5, 0.4215], ["Ga", 0.0, 0.8333, 0.4215], ["Ga", 1.0, 0.3333, 0.4215], ["N", 0.0, 0.5, 0.4082], ["N", 0.1667, 0.8333, 0.4082], ["N", 0.0, 0.0, 0.4082], ["N", 0.1667, 0.3333, 0.4082], ["N", 0.3333, 0.6667, 0.4082], ["N", 0.3333, 0.1667, 0.4082], ["N", 0.5, 0.5, 0.4082], ["N", 0.6667, 0.8333, 0.4082], ["N", 0.5, 0.0, 0.4082], ["N", 0.6667, 0.3333, 0.4082], ["N", 0.8333, 0.6667, 0.4082], ["N", 0.8333, 0.1667, 0.4082], ["Ga", 0.0, 0.5, 0.3675], ["Ga", 0.1667, 0.8333, 0.3675], ["Ga", 0.0, 0.0, 0.3675], ["Ga", 0.1667, 0.3333, 0.3675], ["Ga", 0.3333, 0.6667, 0.3675], ["Ga", 0.3333, 0.1667, 0.3675], ["Ga", 0.5, 0.5, 0.3675], ["Ga", 0.6667, 0.8333, 0.3675], ["Ga", 0.5, 0.0, 0.3675], ["Ga", 0.6667, 0.3333, 0.3675], ["Ga", 0.8333, 0.6667, 0.3675], ["Ga", 0.8333, 0.1667, 0.3675], ["N", 0.1667, 0.6667, 0.3542], ["N", 0.3333, 1.0, 0.3542], ["N", 0.1667, 0.1667, 0.3542], ["N", 0.3333, 0.5, 0.3542], ["N", 0.5, 0.8333, 0.3542], ["N", 0.5, 0.3333, 0.3542], ["N", 0.6667, 0.6667, 0.3542], ["N", 0.8333, 1.0, 0.3542], ["N", 0.6667, 0.1667, 0.3542], ["N", 0.8333, 0.5, 0.3542], ["N", 0.0, 0.8333, 0.3542], ["N", 1.0, 0.3333, 0.3542], ["H", 0.3333, 1.0, 0.3329], ["H", 0.1667, 0.1667, 0.3329], ["H", 0.3333, 0.5, 0.3329], ["H", 0.5, 0.8333, 0.3329], ["H", 0.6667, 0.6667, 0.3329], ["H", 0.6667, 0.1667, 0.3329], ["H", 0.8333, 0.5, 0.3329], ["H", 0.0, 0.8333, 0.3329], ["H", 1.0, 0.3333, 0.3329], ["Ga", 0.0019, 0.5039, 0.0024], ["Ga", 0.1664, 0.8408, 0.9995], ["Ga", 0.0056, 0.0044, 0.0019], ["Ga", 0.1651, 0.3363, 0.9995], ["Ga", 0.3386, 0.67, 0.006], ["Ga", 0.3425, 0.1694, 0.9988], ["Ga", 0.5041, 0.5029, 0.9987], ["Ga", 0.6769, 0.8357, 0.9955], ["Ga", 0.4947, 0.997, 0.9947], ["Ga", 0.6647, 0.3328, 0.0072], ["Ga", 0.8334, 0.6678, 0.0006], ["Ga", 0.8353, 0.1698, 0.997], ["N", 0.1714, 0.6739, 0.013], ["N", 0.3353, 0.9997, 0.0131], ["N", 0.1745, 0.1733, 0.0132], ["N", 0.3353, 0.5015, 0.0135], ["N", 0.5082, 0.8374, 0.0113], ["N", 0.5019, 0.3382, 0.0149], ["N", 0.6688, 0.6691, 0.013], ["N", 0.8372, 0.0053, 0.0124], ["N", 0.664, 0.1634, 0.0118], ["N", 0.8333, 0.5006, 0.0149], ["N", 0.999, 0.8329, 0.0141], ["N", 0.999, 0.336, 0.0136], ["Ga", 0.1669, 0.6686, 0.0544], ["Ga", 0.3344, 0.0004, 0.0532], ["Ga", 0.1684, 0.1679, 0.0535], ["Ga", 0.3336, 0.4985, 0.0542], ["Ga", 0.5041, 0.8366, 0.0531], ["Ga", 0.4983, 0.3339, 0.0548], ["Ga", 0.6666, 0.6675, 0.0532], ["Ga", 0.8334, 0.0005, 0.0529], ["Ga", 0.6662, 0.1637, 0.0534], ["Ga", 0.8338, 0.5013, 0.0552], ["Ga", 0.9998, 0.8333, 0.0542], ["Ga", 0.9993, 0.3322, 0.0537], ["N", 0.0, 0.5, 0.0673], ["N", 0.1667, 0.8333, 0.0673], ["N", 0.0, 0.0, 0.0673], ["N", 0.1667, 0.3333, 0.0673], ["N", 0.3333, 0.6667, 0.0673], ["N", 0.3333, 0.1667, 0.0673], ["N", 0.5, 0.5, 0.0673], ["N", 0.6667, 0.8333, 0.0673], ["N", 0.5, 0.0, 0.0673], ["N", 0.6667, 0.3333, 0.0673], ["N", 0.8333, 0.6667, 0.0673], ["N", 0.8333, 0.1667, 0.0673], ["Ga", 0.0, 0.5, 0.108], ["Ga", 0.1667, 0.8333, 0.108], ["Ga", 0.0, 0.0, 0.108], ["Ga", 0.1667, 0.3333, 0.108], ["Ga", 0.3333, 0.6667, 0.108], ["Ga", 0.3333, 0.1667, 0.108], ["Ga", 0.5, 0.5, 0.108], ["Ga", 0.6667, 0.8333, 0.108], ["Ga", 0.5, 0.0, 0.108], ["Ga", 0.6667, 0.3333, 0.108], ["Ga", 0.8333, 0.6667, 0.108], ["Ga", 0.8333, 0.1667, 0.108], ["N", 0.1667, 0.6667, 0.1213], ["N", 0.3333, 1.0, 0.1213], ["N", 0.1667, 0.1667, 0.1213], ["N", 0.3333, 0.5, 0.1213], ["N", 0.5, 0.8333, 0.1213], ["N", 0.5, 0.3333, 0.1213], ["N", 0.6667, 0.6667, 0.1213], ["N", 0.8333, 1.0, 0.1213], ["N", 0.6667, 0.1667, 0.1213], ["N", 0.8333, 0.5, 0.1213], ["N", 0.0, 0.8333, 0.1213], ["N", 1.0, 0.3333, 0.1213], ["Ga", 0.1667, 0.6667, 0.162], ["Ga", 0.3333, 1.0, 0.162], ["Ga", 0.1667, 0.1667, 0.162], ["Ga", 0.3333, 0.5, 0.162], ["Ga", 0.5, 0.8333, 0.162], ["Ga", 0.5, 0.3333, 0.162], ["Ga", 0.6667, 0.6667, 0.162], ["Ga", 0.8333, 1.0, 0.162], ["Ga", 0.6667, 0.1667, 0.162], ["Ga", 0.8333, 0.5, 0.162], ["Ga", 0.0, 0.8333, 0.162], ["Ga", 1.0, 0.3333, 0.162], ["N", 0.0, 0.5, 0.1754], ["N", 0.1667, 0.8333, 0.1754], ["N", 0.0, 0.0, 0.1754], ["N", 0.1667, 0.3333, 0.1754], ["N", 0.3333, 0.6667, 0.1754], ["N", 0.3333, 0.1667, 0.1754], ["N", 0.5, 0.5, 0.1754], ["N", 0.6667, 0.8333, 0.1754], ["N", 0.5, 0.0, 0.1754], ["N", 0.6667, 0.3333, 0.1754], ["N", 0.8333, 0.6667, 0.1754], ["N", 0.8333, 0.1667, 0.1754], ["Ga", 0.0, 0.5, 0.2161], ["Ga", 0.1667, 0.8333, 0.2161], ["Ga", 0.0, 0.0, 0.2161], ["Ga", 0.1667, 0.3333, 0.2161], ["Ga", 0.3333, 0.6667, 0.2161], ["Ga", 0.3333, 0.1667, 0.2161], ["Ga", 0.5, 0.5, 0.2161], ["Ga", 0.6667, 0.8333, 0.2161], ["Ga", 0.5, 0.0, 0.2161], ["Ga", 0.6667, 0.3333, 0.2161], ["Ga", 0.8333, 0.6667, 0.2161], ["Ga", 0.8333, 0.1667, 0.2161], ["N", 0.1667, 0.6667, 0.2294], ["N", 0.3333, 1.0, 0.2294], ["N", 0.1667, 0.1667, 0.2294], ["N", 0.3333, 0.5, 0.2294], ["N", 0.5, 0.8333, 0.2294], ["N", 0.5, 0.3333, 0.2294], ["N", 0.6667, 0.6667, 0.2294], ["N", 0.8333, 1.0, 0.2294], ["N", 0.6667, 0.1667, 0.2294], ["N", 0.8333, 0.5, 0.2294], ["N", 0.0, 0.8333, 0.2294], ["N", 1.0, 0.3333, 0.2294], ["H", 0.3333, 1.0, 0.2506], ["H", 0.1667, 0.1667, 0.2506], ["H", 0.3333, 0.5, 0.2506], ["H", 0.5, 0.8333, 0.2506], ["H", 0.6667, 0.6667, 0.2506], ["H", 0.6667, 0.1667, 0.2506], ["H", 0.8333, 0.5, 0.2506], ["H", 0.0, 0.8333, 0.2506], ["H", 1.0, 0.3333, 0.2506], ["La", 0.9117, 0.93, 0.7146], ["O", 0.5379, 0.6783, 0.8451], ["O", 0.1728, 0.3302, 0.6217], ["La", 0.7071, 0.7179, 0.6487], ["O", 0.8359, 0.1822, 0.9594], ["O", 0.3178, 0.1114, 0.623], ["O", 0.3357, 0.0265, 0.7959], ["O", 0.1558, 0.3537, 0.9622], ["O", 0.8348, 0.1691, 0.6238], ["O", 0.4295, 0.2172, 0.8542], ["La", 0.9362, 0.7619, 0.7771], ["La", 0.7661, 0.0349, 0.7916], ["O", 0.761, 0.8156, 0.7975], ["O", 0.6402, 0.4845, 0.6715], ["La", 0.6159, 0.9014, 0.8798], ["O", 0.1944, 0.8691, 0.8722], ["B", 0.4468, 0.7118, 0.8321], ["La", 0.0266, 0.1624, 0.6553], ["O", 0.6392, 0.2917, 0.6232], ["O", 0.954, 0.6904, 0.6758], ["O", 0.5001, 0.5219, 0.6233], ["O", 0.9797, 0.17, 0.7055], ["La", 0.1925, 0.1148, 0.7978], ["O", 0.392, 0.3822, 0.7976], ["La", 0.8408, 0.4722, 0.6483], ["La", 0.4288, 0.3252, 0.6502], ["O", 0.0662, 0.6504, 0.7975], ["O", 0.3918, 0.1873, 0.9629], ["O", 0.1079, 0.476, 0.8479], ["La", 0.617, 0.174, 0.9277], ["O", 0.2686, 0.8709, 0.6838], ["O", 0.7208, 0.786, 0.9006], ["La", 0.5547, 0.6306, 0.7724], ["O", 0.8352, 0.6298, 0.9631], ["O", 0.3899, 0.6601, 0.8064], ["La", 0.241, 0.4146, 0.7201], ["O", 0.8614, 0.4558, 0.7293], ["O", 0.7935, 0.1446, 0.903], ["La", 0.0671, 0.6752, 0.8447], ["O", 0.4591, 0.4892, 0.7337], ["B", 0.4672, 0.2442, 0.8824], ["O", 0.7743, 0.7223, 0.7396], ["La", 0.8134, 0.8097, 0.8453], ["O", 0.7171, 0.8339, 0.9592], ["La", 0.4851, 0.0412, 0.8347], ["La", 0.8709, 0.9957, 0.9275], ["La", 0.2695, 0.8565, 0.9164], ["O", 0.1362, 0.4719, 0.7594], ["O", 0.7175, 0.0274, 0.8409], ["La", 0.161, 0.0626, 0.8705], ["O", 0.4995, 0.4916, 0.9616], ["O", 0.6517, 0.8584, 0.621], ["B", 0.8751, 0.5355, 0.9543], ["O", 0.1481, 0.8638, 0.9616], ["O", 0.4387, 0.4836, 0.9051], ["La", 0.5437, 0.1642, 0.7658], ["O", 0.1026, 0.0127, 0.6809], ["O", 0.9467, 0.2598, 0.805], ["O", 0.0605, 0.0176, 0.7578], ["O", 0.3384, 0.7394, 0.6207], ["O", 0.4821, 0.2378, 0.7251], ["La", 0.6566, 0.4842, 0.7206], ["La", 0.3114, 0.792, 0.7738], ["La", 0.481, 0.843, 0.7055], ["O", 0.7323, 0.869, 0.6834], ["La", 0.2911, 0.5262, 0.8801], ["O", 0.3982, 0.7844, 0.8477], ["O", 0.9926, 0.4232, 0.6765], ["O", 0.1246, 0.3068, 0.9007], ["O", 0.4823, 0.9782, 0.9574], ["O", 0.3617, 0.1695, 0.9016], ["La", 0.6055, 0.0391, 0.6372], ["O", 0.6323, 0.0836, 0.6803], ["B", 0.0952, 0.941, 0.9495], ["O", 0.9315, 0.0113, 0.8754], ["La", 0.9441, 0.2194, 0.8575], ["O", 0.8281, 0.6111, 0.8445], ["O", 0.0406, 0.0113, 0.9641], ["La", 0.1197, 0.8751, 0.6483], ["O", 0.1958, 0.6179, 0.9097], ["La", 0.6075, 0.4251, 0.8249], ["O", 0.2868, 0.6184, 0.695], ["O", 0.7597, 0.1804, 0.755], ["La", 0.6549, 0.5848, 0.9241], ["La", 0.8225, 0.241, 0.7083], ["O", 0.4684, 0.7481, 0.7477], ["O", 0.4205, 0.9605, 0.7373], ["La", 0.195, 0.4202, 0.8056], ["La", 0.2676, 0.0214, 0.7179], ["O", 0.4887, 0.9921, 0.8959], ["O", 0.0931, 0.9523, 0.9214], ["O", 0.1463, 0.224, 0.8374], ["O", 0.8004, 0.4404, 0.9346], ["La", 0.9024, 0.4189, 0.7774], ["O", 0.7278, 0.5112, 0.7809], ["O", 0.5998, 0.3316, 0.8911], ["O", 0.0336, 0.5297, 0.6205], ["O", 0.5367, 0.9664, 0.7932], ["La", 0.3079, 0.3009, 0.9357], ["La", 0.0082, 0.3789, 0.9307], ["O", 0.0406, 0.9082, 0.8252], ["O", 0.9933, 0.538, 0.9652], ["O", 0.8548, 0.6678, 0.6215], ["O", 0.994, 0.9803, 0.624], ["La", 0.0767, 0.637, 0.7078], ["La", 0.2191, 0.5339, 0.6482], ["O", 0.6469, 0.2529, 0.8119], ["O", 0.258, 0.3478, 0.6741], ["O", 0.1209, 0.7979, 0.7426]]}, "definitions": "The barrier for holes is the channel's valence edge less the insulator's, and that for electrons is the insulator's conduction edge less the channel's. By our own rule, the glass's valence edge passes over one filled level for every 20 anions, which in oxides usually puts it 0.2 to 0.7 eV under the highest, and with nitrogen can put it further. Its conduction edge passes over up to as many empty levels that are spread over fewer than ten atoms.", "run_times": ["r²SCAN and HSE06 on the channel's crystal (4 atoms): 11 s on 16 vCPUs (Intel Xeon).", "melt, quench and vibrations of the glass with PET-MAD, 6 runs (95 atoms): 831 to 1,087 s each on 4 vCPUs (Intel Xeon).", "r²SCAN relaxation of the glass in the DFT code, 6 runs (95 atoms): 222 to 723 s each on 16 vCPUs (AMD EPYC, Intel Xeon).", "levels of the glass in the DFT code, once with HSE06 and twice with dielectric-dependent PBE0, 6 runs (95 atoms): 248 to 465 s each on 16 vCPUs (AMD EPYC, Intel Xeon).", "melt and quench of the insulator on the channel with PET-MAD, 10 runs (277 atoms): 621 to 2,368 s each on 16 vCPUs (AMD EPYC, Intel Xeon).", "r²SCAN relaxation of the stack in the DFT code, 10 runs (367 atoms): 546 to 1,194 s each on 16 vCPUs (AMD EPYC, Intel Xeon)."]}